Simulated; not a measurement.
{"formula": "BaCoRhO6", "space_group": "P1", "property": "relaxed structure and formation energy", "method": {"name": "r²SCAN+U (U = 2.3 eV on Co)", "program": "dft", "known_error": "On oxides and halides with a U in our tests, it missed measured formation enthalpies by 0.03 eV per atom and volumes by 1% on average. Its competing phases and elements may have used any of our builds. Put on one zero, their energies agreed within 0.13 meV per atom in nine of ten, but about one magnetic run in fifty ended in another state."}, "notes": ["A learned potential took the relaxation's first steps, and DFT finished it. No distortion of lower symmetry was looked for, except any that an order of spins or orbitals brings, so the crystal may be unstable against one.", "The hull is built from a list of measured and predicted phases of these elements, in the same method. Most of those were relaxed by a learned potential and then loosely by DFT, which in a few left the potential's cell as it was.", "The energies of the metals with a U, and of O₂, F₂ and Cl₂, each have a shift that is fitted to measured formation enthalpies.", "A label such as O1 counts that element's sites, in the structure's order.", "The crystal's structure is within 0.1 Å of space group P312.", "The formation energy is relative to bcc Ba, Co's fitted energy, fcc Rh and O₂'s fitted energy.", "Our list of phases has no other structure of this formula, so none was compared.", "Its gap is called direct or indirect in the zone of the magnetic cell, which is twice as large as the crystal's primitive cell and folds its bands.", "The calculation leaves out spin–orbit coupling, which is strong on Rh, and can change or remove the moments, and with them the order and any gap.", "r²SCAN+U can choose the wrong magnetic order, or give one to a crystal that really has none.", "With a U, an order of the d orbitals can distort a crystal far more than it really does."], "caution": "Some of these results are doubtful; see the notes after them.", "values": {"formation_energy_eV_per_atom": -1.345, "energy_above_hull_meV_per_atom": 93, "band_gap_eV": 0.46, "gap_is_direct": false, "least_direct_gap_eV": 0.57, "density_g_per_cm3": 5.17, "volume_Å3_per_atom": 14.09, "magnetic_order": "antiferromagnetic", "kind_of_order_is_decided_in_this_method": true, "net_moment_μB_per_formula_unit": 0.0, "dimensions_of_bonding": 3, "is_polar": false, "nearest_neighbours_Å": {"Co–O": 1.81, "Rh–O": 1.91, "Ba–O": 2.65}, "neighbours": {"Ba": "6 O (2 at 2.65, 2 at 2.66 and 2 at 2.67 Å) [BaO₆ octahedron, angles 76 to 105°; 5 more O at 3.55 to 3.64 Å]", "Co": "6 O at 1.81 to 1.89 Å [CoO₆ octahedron, angles 80 to 100°]", "Rh": "6 O (3 at 1.91, 1 at 1.92 and 2 at 1.95 Å) [RhO₆ octahedron, angles 78 to 99°]", "O1, O2, O3, O4, O5 and O6": "1 Co at 1.81 to 1.89 Å, 1 Rh at 1.91 to 1.95 Å (Co–O–Rh 99 to 101°) and 1 Ba at 2.65 to 2.67 Å"}, "shortest_distances_of_other_pairs_Å": {"Co–Rh": 2.89}, "lowest_mixture_of_other_formulas": [{"formula": "BaCoO3", "space_group": "P6_3/mmc", "share_of_atoms": 0.556, "formation_energy_eV_per_atom": -1.956, "structure_is_from": "the Materials Project"}, {"formula": "RhO2", "space_group": "P4_2/mnm", "share_of_atoms": 0.333, "formation_energy_eV_per_atom": -1.055, "structure_is_from": "the Materials Project"}, {"formula": "O2", "share_of_atoms": 0.111}], "energy_above_that_mixture_meV_per_atom": 93}, "structure": {"cell": {"a": 4.994, "b": 5.038, "c": 5.786, "alpha": 89.84, "beta": 89.55, "gamma": 60.61}, "sites": [["Ba", "1a", 0, 0, 0], ["Co", "1a", 0.3301, 0.3272, 0.5013], ["Rh", "1a", 0.6652, 0.6685, 0.5013], ["O", "1a", 0.0071, 0.6154, 0.3177], ["O", "1a", 0.0115, 0.3771, 0.6843], ["O", "1a", 0.3742, 0.0157, 0.3205], ["O", "1a", 0.3749, 0.6124, 0.6815], ["O", "1a", 0.6132, 0.0041, 0.687], ["O", "1a", 0.6191, 0.3737, 0.323]], "relaxed_in": "r²SCAN+U (U = 2.3 eV on Co)", "before_relaxation": {"source": "a calculated one from the Alexandria database", "space_group": "P312", "cell": {"a": 5.131, "c": 5.69}, "sites": [["Ba", "1a", 0, 0, 0], ["Co", "1d", "1/3", "2/3", 0.5], ["Rh", "1f", "2/3", "1/3", 0.5], ["O", "6l", 0.0126, 0.4065, 0.6905]]}}, "notes_on_the_results": {"notes": ["The crystal's relaxation began in space group P312 with 9 atoms in the primitive cell, and didn't keep that symmetry.", "Through its 6 O, Ba shares corners with 6 Co and 6 Rh. Through its 6 O, Co shares edges with 3 Rh, and corners with 6 Ba. Through its 6 O, Rh shares edges with 3 Co, and corners with 6 Ba.", "Occupations of the d shells' natural orbitals, out of 1 for each spin, with U = 2.3 eV on Co: Co, majority 0.99 × 3, 0.51, 0.49 and minority 0.97, 0.94, 0.49, 0.38, 0.33.", "The electrons with a U may settle in several states, and this is the lowest that a search found in this cell. The orbitals with a U have less symmetry than the starting structure, and the atoms were free to follow.", "The crystal has moments on Rh, which has no U, and in our tests on such compounds the gap in r²SCAN+U was typically a third of HSE06's."]}, "run_times": {"relaxation_and_ground_state": ["The learned potential PET-OMat, first guess at the structure, which DFT may not use (9 atoms): 10 s on 4 vCPUs (Intel Xeon).", "r²SCAN+U single point, 2 runs (9 atoms, 81 k-points, spin-polarised): 31 to 40 s each on 4 vCPUs (AMD EPYC).", "r²SCAN+U search for the lowest filling of the orbitals, 4 runs (spin-polarised, light settings): from 14 s (18 atoms, 12 k-points) to 2.4 min (9 atoms, 3×3×3 k-mesh) on 4 vCPUs (AMD EPYC), summing to 5.5 min.", "r²SCAN+U single point, 27 runs: from 11 s (9 atoms, 60 k-points, spin-polarised) to 33 s (9 atoms, 240 k-points, spin-polarised, light settings) on 4 vCPUs (AMD EPYC), summing to 8.8 min.", "r²SCAN+U single point, 18 runs (spin-polarised): from 11 s (9 atoms, 294 k-points, light settings) to 41 s (18 atoms, 150 k-points) on 16 vCPUs (AMD EPYC), summing to 5.7 min.", "r²SCAN+U relaxation, 12 runs: from 19 s (9 atoms, 300 k-points, 8 steps) to 71 s (9 atoms, 252 k-points, spin-polarised, 15 steps) on 16 vCPUs (AMD EPYC), summing to 8.0 min.", "r²SCAN+U single point with band energies, 3 runs (18 atoms, 150 k-points, spin-polarised): from 31 s (bands at 30 k-points) to 75 s (bands at 246 k-points) on 16 vCPUs (AMD EPYC), summing to 2.5 min.", "Together these used 5.4 vCPU-hours."]}}